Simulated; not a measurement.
{"formula": "La2In3Ga", "space_group": "Pmm2", "property": "Bader charges", "method": {"name": "r²SCAN, with Bader's analysis of the density", "program": "our DFT code", "known_error": "In our tests on over 100 crystals, our DFT code's and VASP's mean charges of an element differed by 0.01 e in the median, and by about 0.3 e at most, in perchlorates, where our DFT code's match a calculation with all the electrons."}, "notes": ["A Bader charge is not an oxidation state: in a salt it's usually smaller, and in an alloy it also counts how the atoms share the space.", "Our own script averages the atoms' charges, and gives any maximum of the density on a bond between two like atoms of a non-metal or metalloid to those atoms.", "Electrons between the atoms, as in an electride, count as an atom's unless the density has a maximum there."], "caution": "The crystal's structure or ground state is in some doubt; see the notes after the results.", "structure": {"cell": {"a": 4.524, "b": 4.65, "c": 8.065}, "sites": [["La", "1a", 0, 0, 0], ["La", "1b", 0, 0.5, 0.4821], ["In", "1c", 0.5, 0, 0.3166], ["In", "1c", 0.5, 0, 0.6584], ["In", "1d", 0.5, 0.5, 0.8368], ["Ga", "1d", 0.5, 0.5, 0.1607]], "relaxed_in": "r²SCAN", "starting_structure": "a calculated one from the Alexandria database"}, "values": {"mean_charges_e": {"La": 1.44, "In": -0.71, "Ga": -0.76}, "mean_basin_volumes_Å3": {"La": 26.0, "In": 30.5, "Ga": 26.2}}, "ground_state": {"method": "r²SCAN", "program": "our DFT code", "energy_above_hull_meV_per_atom": 39, "magnetic_order": "none"}, "notes_on_the_results": {"notes": ["The remaining notes are on the crystal's structure and ground state.", "The crystal's relaxation moved far from the starting structure."]}, "run_times": {"this_property": ["Our DFT code, r²SCAN single point with Bader charges (6 atoms, 540 k-points): 33 s on 4 vCPUs (AMD EPYC)."]}}